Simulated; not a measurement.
{"film": "amorphous In–Ga oxide (In:Ga = 1:1)", "defect": "one H in an oxygen vacancy", "method": "Plane-wave PAW DFT in VASP 6.6.1, with the potentials In_d, Ga_d_GW, Zn, O and H, at 450 eV, in a periodic amorphous cell of about 72 metal atoms, made self-consistent at the one k-point (¼, ¼, ¼). Each run begins with a rough one in PBEsol, which in a charged cell gives a BRMIX warning, as it starts from neutral atoms. Every run is a single point at a structure that r²SCAN relaxed in our DFT code, in a cell that a learned potential had quenched. A defect's structure is a minimum from a search about one site. It needn't be the lowest there, nor its charge the stable one. The cell has one defect for about 100 O, and a uniform background cancels any charge. Its O are matched to the perfect film's by the least movement, which also names any vacant site, and a distance from the defect is from the nearest of that site and its H. r²SCAN and LAK are meta-GGAs, and HSE06 is a screened hybrid. A quadrupole coupling, as NMR sees it, is C_Q = eQV_zz/h, where V_zz is the largest principal value in size of the electric field gradient at the nucleus, with the atoms at rest and no spin. η is that tensor's asymmetry, from 0 to 1, and near 1 the sign of C_Q means little. Q is 2.85783 for ²H, −25.58 for ¹⁷O, 772 for ¹¹⁵In, 107 for ⁷¹Ga and 122 for ⁶⁷Zn, in mb (Pyykkö, Mol. Phys. 116, 1328, 2018), the last good to 8%. The cores are frozen, so their polarisation is left out. The atoms described are any H, any hydroxyl's O, the nearest metal to any H on metal and, where electrons are trapped, the nearby metal or pair of metals whose spheres gain most s electrons in r²SCAN. Beside an H, those must also match the metals that hold the electrons in our DFT code. If that leaves no O or no metal, the most changed one is added, which is that within 4 Å whose 1s level the defect moves most, up or down. In, Ga and Zn count as bonded to O within 2.65, 2.35 and 2.5 Å, and to H within 2.45, 2.2 and 2.25, and H to O within 1.3. Sites with no such form, which can be most of them, give no value. Two sites that lead to one form count once, and a quantity is over those that have it in all its methods.", "film's_making": "The film is modelled by 8 cubic, periodic and stoichiometric cells of 180 atoms, with no surface and no hydrogen of their own. A learned potential cooled each from a melt, at 10 K/ps from 1,900 to 700 K, at no pressure. r²SCAN relaxed the cells to zero pressure, though a cube keeps a shear stress of about 1 GPa, and aged them: it put a vacancy (neutral, and +2) or a proton at each O, or a hydride beside each metal atom, relaxed, undid that and relaxed again, and kept any form that was over 0.04 eV lower with no O–O or metal–metal bond. A wider search can still find lower ones. A sputtered or ALD film isn't made so, and its structure may differ.", "known_errors": "Against PySCF's r²SCAN with all electrons in 11 small molecules, the gradients at In, Ga and Zn were on average 10 to 12% too small with the usual potentials, and 2 to 4% with semicore ones, which free the next s and p shells. With either they were about 4% too small at O, and 3% too large at H. In four cells of amorphous InGaZnO₄, semicore potentials raised In's by 10%, Ga's by 9% and Zn's by 4%. No value here is corrected for that. In five defects' cells with the usual potentials, a cutoff of 600 eV or four k-points moved an element's in r²SCAN by under 1% on average. No larger cell was tried, and no second code has repeated a film.", "lab_check": "Against seven measured couplings of Zn, Ga and O in crystalline oxides and hydroxides, r²SCAN's median miss was 20%, which misses our bar of 15%, LAK's 20% and HSE06's 18%. r²SCAN's were 20 to 26% too small at three Ga, 43% at the one Zn, and up to 17% too large at three O. With semicore potentials, which we tried afterwards, its median miss was 18%. We found none at In or H, or in a film.", "summary_of": "Quadrupole couplings", "density_g/cm³": 6.02, "cells": 8, "the size of ²H's C_Q at an H on metal at charge +1, in MHz": {"values": 24, "how_many_of_those_are_of_a_form_that": {"leaves a lasting rearrangement of the film": 4, "relaxes to another structure in HSE06": 1, "lies over another that a wider search found at its site": 1}, "mean": {"r²SCAN": 0.065, "LAK": 0.068, "HSE06": 0.067}, "standard_deviation": {"r²SCAN": 0.016, "LAK": 0.017, "HSE06": 0.016}, "least": {"r²SCAN": 0.038, "LAK": 0.04, "HSE06": 0.04}, "most": {"r²SCAN": 0.097, "LAK": 0.101, "HSE06": 0.098}, "mean_by_the_atom's_neighbours,_or_for_a_hydroxyl's_H_by_its_O's": {"Ga2 (3 values)": {"r²SCAN": 0.064, "LAK": 0.067, "HSE06": 0.066}, "In2 (5 values)": {"r²SCAN": 0.055, "LAK": 0.058, "HSE06": 0.057}, "InGa (14 values)": {"r²SCAN": 0.07, "LAK": 0.073, "HSE06": 0.072}}}, "the size of ²H's C_Q at an H on metal at charge −1 (with two electrons trapped on metals), in MHz": {"values": 33, "how_many_of_those_are_of_a_form_that": {"is of a sort that in HSE06 is almost never as stable as charge +1, except in Ga-rich films with no In": 33, "leaves a lasting rearrangement of the film": 6, "lies over another that a wider search found at its site": 19, "is shallow in r²SCAN, and may ionise in a larger cell": 14, "relaxes to another structure in HSE06": 2}, "mean": {"r²SCAN": 0.066, "LAK": 0.069, "HSE06": 0.068}, "standard_deviation": {"r²SCAN": 0.016, "LAK": 0.017, "HSE06": 0.016}, "least": {"r²SCAN": 0.042, "LAK": 0.045, "HSE06": 0.043}, "most": {"r²SCAN": 0.093, "LAK": 0.097, "HSE06": 0.096}, "mean_by_the_atom's_neighbours,_or_for_a_hydroxyl's_H_by_its_O's": {"Ga (3 values)": {"r²SCAN": 0.078, "LAK": 0.081, "HSE06": 0.079}, "In (6 values)": {"r²SCAN": 0.051, "LAK": 0.053, "HSE06": 0.052}, "In2 (7 values)": {"r²SCAN": 0.054, "LAK": 0.056, "HSE06": 0.056}, "InGa (15 values)": {"r²SCAN": 0.074, "LAK": 0.077, "HSE06": 0.075}}}, "the size of ¹¹⁵In's C_Q at a metal with a share of the trapped electrons at charge −1 (with two electrons trapped on metals), in MHz": {"values": 36, "how_many_of_those_are_of_a_form_that": {"is of a sort that in HSE06 is almost never as stable as charge +1, except in Ga-rich films with no In": 36, "leaves a lasting rearrangement of the film": 5, "is shallow in r²SCAN, and may ionise in a larger cell": 16, "lies over another that a wider search found at its site": 18, "relaxes to another structure in HSE06": 2}, "mean": {"r²SCAN": 287, "LAK": 295, "HSE06": 305}, "standard_deviation": {"r²SCAN": 88, "LAK": 88, "HSE06": 92}, "least": {"r²SCAN": 122, "LAK": 133, "HSE06": 135}, "most": {"r²SCAN": 503, "LAK": 508, "HSE06": 532}, "mean_by_the_atom's_neighbours,_or_for_a_hydroxyl's_H_by_its_O's": {"2 O (3 values)": {"r²SCAN": 419, "LAK": 420, "HSE06": 439}, "3 O (9 values)": {"r²SCAN": 282, "LAK": 292, "HSE06": 300}, "4 O (13 values)": {"r²SCAN": 294, "LAK": 302, "HSE06": 313}, "5 O (8 values)": {"r²SCAN": 238, "LAK": 246, "HSE06": 256}}}, "the size of ¹¹⁵In's C_Q at the nearest metal to an H on metal at charge +1, in MHz": {"values": 7, "how_many_of_those_are_of_a_form_that": {"leaves a lasting rearrangement of the film": 2, "relaxes to another structure in HSE06": 1}, "mean": {"r²SCAN": 252, "LAK": 249, "HSE06": 263}, "standard_deviation": {"r²SCAN": 65, "LAK": 64, "HSE06": 68}, "least": {"r²SCAN": 205, "LAK": 203, "HSE06": 212}, "most": {"r²SCAN": 383, "LAK": 378, "HSE06": 401}, "mean_by_the_atom's_neighbours,_or_for_a_hydroxyl's_H_by_its_O's": {"4 O and 1 H (3 values)": {"r²SCAN": 222, "LAK": 220, "HSE06": 233}, "5 O and 1 H (3 values)": {"r²SCAN": 237, "LAK": 235, "HSE06": 247}}}, "the size of ¹¹⁵In's C_Q at the nearest metal to an H on metal at charge −1 (with two electrons trapped on metals), in MHz": {"values": 12, "how_many_of_those_are_of_a_form_that": {"is of a sort that in HSE06 is almost never as stable as charge +1, except in Ga-rich films with no In": 12, "is shallow in r²SCAN, and may ionise in a larger cell": 7, "lies over another that a wider search found at its site": 5, "relaxes to another structure in HSE06": 1}, "mean": {"r²SCAN": 275, "LAK": 273, "HSE06": 286}, "standard_deviation": {"r²SCAN": 101, "LAK": 100, "HSE06": 107}, "least": {"r²SCAN": 111, "LAK": 112, "HSE06": 114}, "most": {"r²SCAN": 442, "LAK": 437, "HSE06": 463}, "mean_by_the_atom's_neighbours,_or_for_a_hydroxyl's_H_by_its_O's": {"4 O and 1 H (9 values)": {"r²SCAN": 300, "LAK": 297, "HSE06": 312}, "5 O and 1 H (3 values)": {"r²SCAN": 200, "LAK": 199, "HSE06": 208}}}, "the size of ¹⁷O's C_Q at the most changed O within 4 Å at charge +1, in MHz": {"values": 24, "how_many_of_those_are_of_a_form_that": {"leaves a lasting rearrangement of the film": 4, "relaxes to another structure in HSE06": 1, "lies over another that a wider search found at its site": 1}, "mean": {"r²SCAN": 4.03, "LAK": 3.77, "HSE06": 4.19}, "standard_deviation": {"r²SCAN": 1.66, "LAK": 1.54, "HSE06": 1.71}, "least": {"r²SCAN": 1.04, "LAK": 1.07, "HSE06": 1.06}, "most": {"r²SCAN": 6.69, "LAK": 6.25, "HSE06": 6.94}, "mean_by_the_atom's_neighbours,_or_for_a_hydroxyl's_H_by_its_O's": {"Ga3 (4 values)": {"r²SCAN": 5.49, "LAK": 5.18, "HSE06": 5.64}, "In2Ga (5 values)": {"r²SCAN": 5.78, "LAK": 5.41, "HSE06": 6.01}, "In2Ga2 (4 values)": {"r²SCAN": 2.61, "LAK": 2.51, "HSE06": 2.71}, "In3Ga (3 values)": {"r²SCAN": 2.58, "LAK": 2.45, "HSE06": 2.69}, "In4 (4 values)": {"r²SCAN": 2.27, "LAK": 2.1, "HSE06": 2.41}, "InGa2 (3 values)": {"r²SCAN": 4.52, "LAK": 4.15, "HSE06": 4.74}}}, "the size of ¹⁷O's C_Q at the most changed O within 4 Å at charge −1 (with two electrons trapped on metals), in MHz": {"values": 33, "how_many_of_those_are_of_a_form_that": {"is of a sort that in HSE06 is almost never as stable as charge +1, except in Ga-rich films with no In": 33, "leaves a lasting rearrangement of the film": 6, "lies over another that a wider search found at its site": 19, "is shallow in r²SCAN, and may ionise in a larger cell": 14, "relaxes to another structure in HSE06": 2}, "mean": {"r²SCAN": 3.84, "LAK": 3.6, "HSE06": 4.02}, "standard_deviation": {"r²SCAN": 1.25, "LAK": 1.16, "HSE06": 1.29}, "least": {"r²SCAN": 1.53, "LAK": 1.4, "HSE06": 1.66}, "most": {"r²SCAN": 5.84, "LAK": 5.4, "HSE06": 6.04}, "mean_by_the_atom's_neighbours,_or_for_a_hydroxyl's_H_by_its_O's": {"In2Ga (10 values)": {"r²SCAN": 4.4, "LAK": 4.12, "HSE06": 4.61}, "In3 (4 values)": {"r²SCAN": 4.03, "LAK": 3.67, "HSE06": 4.28}, "In3Ga (6 values)": {"r²SCAN": 2.58, "LAK": 2.49, "HSE06": 2.72}, "InGa2 (8 values)": {"r²SCAN": 4.89, "LAK": 4.6, "HSE06": 5.09}}}, "the size of ⁷¹Ga's C_Q at a metal with a share of the trapped electrons at charge −1 (with two electrons trapped on metals), in MHz": {"values": 24, "how_many_of_those_are_of_a_form_that": {"is of a sort that in HSE06 is almost never as stable as charge +1, except in Ga-rich films with no In": 24, "leaves a lasting rearrangement of the film": 6, "lies over another that a wider search found at its site": 14, "is shallow in r²SCAN, and may ionise in a larger cell": 9, "relaxes to another structure in HSE06": 2}, "mean": {"r²SCAN": 22.7, "LAK": 24.0, "HSE06": 23.6}, "standard_deviation": {"r²SCAN": 8.8, "LAK": 9.0, "HSE06": 9.0}, "least": {"r²SCAN": 12.2, "LAK": 11.1, "HSE06": 12.7}, "most": {"r²SCAN": 52.8, "LAK": 54.0, "HSE06": 54.1}, "mean_by_the_atom's_neighbours,_or_for_a_hydroxyl's_H_by_its_O's": {"3 O (15 values)": {"r²SCAN": 23.4, "LAK": 24.7, "HSE06": 24.3}, "4 O (6 values)": {"r²SCAN": 18.3, "LAK": 19.4, "HSE06": 19.2}}}, "the size of ⁷¹Ga's C_Q at the nearest metal to an H on metal at charge +1, in MHz": {"values": 17, "how_many_of_those_are_of_a_form_that": {"leaves a lasting rearrangement of the film": 2, "lies over another that a wider search found at its site": 1}, "mean": {"r²SCAN": 16.3, "LAK": 16.3, "HSE06": 16.8}, "standard_deviation": {"r²SCAN": 5.5, "LAK": 5.5, "HSE06": 5.6}, "least": {"r²SCAN": 7.0, "LAK": 7.0, "HSE06": 7.4}, "most": {"r²SCAN": 27.6, "LAK": 27.6, "HSE06": 28.3}, "mean_by_the_atom's_neighbours,_or_for_a_hydroxyl's_H_by_its_O's": {"3 O and 1 H (10 values)": {"r²SCAN": 16.5, "LAK": 16.5, "HSE06": 17.1}, "4 O and 1 H (7 values)": {"r²SCAN": 15.9, "LAK": 16.0, "HSE06": 16.4}}}, "the size of ⁷¹Ga's C_Q at the nearest metal to an H on metal at charge −1 (with two electrons trapped on metals), in MHz": {"values": 18, "how_many_of_those_are_of_a_form_that": {"is of a sort that in HSE06 is almost never as stable as charge +1, except in Ga-rich films with no In": 18, "leaves a lasting rearrangement of the film": 6, "lies over another that a wider search found at its site": 12, "is shallow in r²SCAN, and may ionise in a larger cell": 6, "relaxes to another structure in HSE06": 1}, "mean": {"r²SCAN": 19.9, "LAK": 20.0, "HSE06": 20.5}, "standard_deviation": {"r²SCAN": 7.9, "LAK": 7.9, "HSE06": 8.0}, "least": {"r²SCAN": 8.5, "LAK": 8.8, "HSE06": 8.9}, "most": {"r²SCAN": 33.8, "LAK": 33.8, "HSE06": 34.5}, "mean_by_the_atom's_neighbours,_or_for_a_hydroxyl's_H_by_its_O's": {"3 O and 1 H (14 values)": {"r²SCAN": 20.7, "LAK": 20.8, "HSE06": 21.4}, "4 O and 1 H (4 values)": {"r²SCAN": 17.0, "LAK": 17.1, "HSE06": 17.4}}}}